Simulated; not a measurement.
{"formula": "AuInGa", "space_group": "P4/nmm", "property": "Mössbauer parameters", "of": {"nucleus": "197Au"}, "method": {"name": "r²SCAN", "program": "dft", "known_error": "Those of linear gold(I) were 11 to 38% too small, and those of square-planar gold(III) up to 1.9 mm/s off, most of all where the measured one is near zero."}, "notes": ["Spin–orbit coupling is left out, which can move the gradients at and beside Au and In. In our tests it moved some heavy elements' by next to nothing, and Bi's in Bi₂Se₃ by over half.", "The line was fitted to shifts from −1.47 to +2.45 mm/s, so one outside that range may be further off."], "structure": {"origin_choice": 2, "cell": {"a": 4.495, "c": 6.321}, "sites": [["Au", "2c", 0.25, 0.25, 0.2761], ["In", "2a", 0.75, 0.25, 0], ["Ga", "2b", 0.75, 0.25, 0.5]], "relaxed_in": "r²SCAN", "starting_structure": "a calculated one from the Open Quantum Materials Database"}, "values": {"sites": {"Au": {"isomer_shift_mm_per_s": null, "quadrupole_splitting_mm_per_s": 0.16, "Vzz_1e21_V_per_m2": 1.47, "asymmetry": 0, "Vzz_axis": "along c"}}}, "ground_state": {"method": "r²SCAN", "program": "dft", "energy_above_hull_meV_per_atom": 16, "magnetic_order": "none"}, "notes_on_the_results": {"notes": ["The parameters are for atoms at rest. Velocities are for the γ ray of 77.3 keV. The splitting has the sign of eQVzz, for the ground level's tabulated quadrupole moment Q of +547 mb (Stone, IAEA, INDC(NDS)-0833, 2021).", "At Au the isomer shift comes out as +4.07 mm/s.", "At Au, a coarser mesh of k-points changes the quadrupole splitting by 0.02 mm/s.", "By Löwdin's projections in the DFT code, Au's d orbitals hold 9.55 electrons, and dxy + dx²−y² − (dxz + dyz)/2 − dz² is −0.01, with z along the axis of Vzz. These counts move charge from anions to cations, so they compare only between sites with like neighbours, and to about 0.03 electron. A positive imbalance makes Vzz more positive, but uneven p orbitals, which aren't counted, often outweigh it.", "The isomer shift is against a source in Pt, from the density at the nucleus by a straight line that is fitted to the measured shifts of 12 sites. It misses those by nearly a fifth of their range, so the shift isn't given as a value."]}, "run_times": {"this_property": ["r²SCAN single point with electric field gradients (6 atoms, 2,916 k-points): 58 s on 4 vCPUs (Intel Xeon).", "r²SCAN single point with electric field gradients on a coarser k-mesh as a check (6 atoms, 1,372 k-points): 13 s on 4 vCPUs (Intel Xeon).", "r²SCAN single point (6 atoms, 720 k-points): 13 s on 4 vCPUs (AMD EPYC).", "Together these used 5.6 vCPU-minutes."]}}